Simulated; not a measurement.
{"formula": "NaAsF4", "space_group": "P2_1/c", "property": "band gap", "method": {"name": "HSE06, without phonons or spin–orbit coupling, but for the values that name the coupling", "program": "dft"}, "notes": ["HSE06's band edges were sought on its k-mesh, at points where the ground state's bands lie at or near their edges, and where its own levels pointed to a narrower gap. So a place that symmetry doesn't fix is usually taken from those bands, and is only rough.", "Coordinates of k are in the reciprocal axes of the conventional cell."], "caution": "The crystal's structure or ground state is in some doubt; see the notes after the results.", "structure": {"cell": {"a": 7.812, "b": 5.448, "c": 8.255, "beta": 94.13}, "sites": [["Na", "4e", 0.1422, 0.1901, 0.1634], ["As", "4e", 0.3179, 0.6958, 0.3453], ["F", "4e", 0.1194, 0.6365, 0.8386], ["F", "4e", 0.1696, 0.0751, 0.9067], ["F", "4e", 0.2709, 0.569, 0.1491], ["F", "4e", 0.3907, 0.5239, 0.7305]], "relaxed_in": "r²SCAN+rVV10", "starting_structure": "a guess, made by putting other elements into another crystal's structure, and relaxing or resizing it with learned potentials"}, "values": {"band_gap_eV": 6.67, "gap_type": "indirect", "valence_top_at": "Γ", "conduction_bottom_at": "near k = (0.5, 0.31, 0)", "least_direct_gap_eV": 6.74, "least_direct_gap_at": "Γ", "band_gap_with_spin_orbit_eV": 6.66}, "ground_state": {"method": "r²SCAN+rVV10", "program": "dft", "energy_above_hull_meV_per_atom": 0, "band_gap_eV": 5.62, "magnetic_order": "none"}, "notes_on_the_results": {"notes": ["The gap with spin–orbit coupling is HSE06's, less the 0.01 eV that the coupling takes from the gap in r²SCAN on this structure.", "The remaining notes are on the crystal's structure and ground state.", "Learned potentials relaxed some other structures of this formula and put them higher, and DFT didn't calculate them, so one may still be lower."], "on_the_method": {"known_error": "In our tests on 19 halides to which it gave over 6 eV, HSE06 was 2 eV narrower than the measured gap on average."}}, "run_times": {"this_property": ["HSE06 single point with band energies (24 atoms, 18 k-points, bands at 7 k-points): 31 s on 16 vCPUs (Intel Xeon).", "r²SCAN single point (24 atoms, 32 k-points): 14 s on 4 vCPUs (Intel Xeon).", "r²SCAN single point (24 atoms, 120 k-points): 7 s on 16 vCPUs (AMD EPYC).", "r²SCAN single point with band energies (24 atoms, 32 k-points, bands at 85 k-points): 40 s on 16 vCPUs (Intel Xeon).", "r²SCAN single point with band energies (24 atoms, 32 k-points, bands at 14 k-points): 16 s on 4 vCPUs (Intel Xeon).", "r²SCAN+SOC single point with band energies (24 atoms, 32 k-points, with a search for the band edges over many further k-points): 10 s on 16 vCPUs (AMD EPYC).", "Together these used 25 vCPU-minutes.", "Of these, the runs added for a study of the band edges with spin–orbit coupling (methods run: r²SCAN, r²SCAN+SOC) used 17 vCPU-minutes.", "A calculation may also rest on runs that weren't added for it."]}}